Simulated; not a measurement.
{"material": "AuZn on 3C-SiC(110)", "family": "contacts to silicon carbide", "design": {"semiconductor": "3C-SiC", "face": "(110)", "contact": "AuZn"}, "name": "AuZn on 3C-SiC(110)", "semiconductor": "3C-SiC", "semiconductor_face": "(110)", "contact": "AuZn", "contact_structure": "relaxed from COD 1510322", "contact_space_group": "Pm-3m", "spin": "none, so any magnetic order is left out", "terminating_element": null, "segregated_element": null, "method": "Periodic cells of alternating semiconductor and contact, each with two interfaces and its own orientation of the contact, which takes the strain. The learned potential PET-MAD chose each cell's endings and arrangement. Our DFT code then relaxed all but the semiconductor's middle in r²SCAN (PAW, 480 eV). A barrier joins r²SCAN's Fermi level to the bulk's HSE06 band edges through the electrostatic potential in that middle, with spin–orbit coupling in the valence edge. It and the interface energy are means of the cell's two interfaces. The interface energy is against the bulk semiconductor and the strained contact, whose strain energy is the learned potential's, at the chemical potentials given, which are in the middle of any range that is left free, and against the pure element for any added atoms. That with no reservoir has each cell at the potentials that favour it least, of those that the two crystals allow. A relaxation has settled once its forces are under 0.12 eV/Å and the next step promises under 0.03 eV, or once they are under 0.35 eV/Å and two steps have gained under 0.03 eV.", "check_against_measurements": {"summary": "This method failed its comparison with measurements on such contacts. Against 8 published barriers of cleanly laid or reacted contacts on bare 6H-SiC, it was 0.39 eV off (root mean square), and 0.18 eV too high on average. Seven more, on oxygen-covered 3C-SiC, were 0.71 eV too low. Over all 15, the difference between two contacts was 0.51 eV off, which is worse than the 0.41 eV of predicting none, and had the right sign in only 12 of 23 pairs that differ by 0.2 eV or more. Most compounds, and interface energies, are unchecked. The calculated gaps are 0.11 to 0.14 eV under the measured ones in Hara's thesis (Kyoto University). So these values are this method's, and aren't known to be a real contact's.", "properties": {}}, "notes": ["every interface is clean and at 0 K; the search lets the outer 3 to 4 Å of each crystal mix, which for a reactive metal can take up most or all of the contact, as that may be only 11 Å thick", "the search is short and can miss the lowest arrangement, and the barriers have no image lowering or band bending", "the k-mesh is shifted to leave out the zone's centre, so states at a band's very edge aren't sampled; a negative barrier means that the Fermi level lies in the band, and its size is rough", "VASP supplied the band edges' small steps from the k-mesh to the true extrema, and the spin–orbit shift"], "electron_barrier_eV": 0.81, "hole_barrier_eV": 1.41, "hse06_band_gap_eV": 2.22, "interface_energy_J_per_m2": 1.74, "interface_energy_with_no_reservoir_J_per_m2": 1.78, "values_are": "means over the cells", "cells_without_a_result": 0, "barrier_standard_error_eV": 0.21, "barrier_standard_error_is": "from the difference between a cell's two interfaces", "chemical_potentials_against_the_elements_eV": {"Si": -0.36, "C": -0.36, "Au": -0.22, "Zn": -0.22}, "cells": [{"contact_face": "(110)", "contact_strains_percent": [-2.2, -2.2], "area_angstrom2": 26.8, "formula": "C24Au12Si24Zn12", "electron_barrier_eV": 1.0, "hole_barrier_eV": 1.23, "interface_energy_J_per_m2": 1.6, "k_mesh": [6, 6, 1], "largest_force_eV_per_angstrom": 0.047, "relaxation_settled": true, "thickest_mixed_layer_angstrom": 0.0, "contact_atoms": 24, "contact_atoms_over_3.6_angstrom_from_the_semiconductors": 16, "structure_from_the_learned_potential": {"lattice_angstrom": [[3.079, 4.354, 0.0], [-3.079, 4.354, 0.0], [-1.525, -0.015, 32.941]], "species": ["Zn", "Zn", "Au", "Au", "Au", "Au", "Zn", "Zn", "Si", "Si", "C", "C", "C", "C", "Si", "Si", "Si", "C", "Si", "C", "Si", "C", "Si", "C", "Si", "C", "Si", "C", "Si", "C", "Si", "C", "Si", "C", "Si", "C", "Si", "C", "Si", "C", "Si", "C", "Si", "C", "Si", "C", "Si", "C", "Si", "Si", "C", "C", "C", "C", "Si", "Si", "Zn", "Zn", "Au", "Au", "Au", "Au", "Zn", "Zn", "Au", "Zn", "Au", "Zn", "Au", "Zn", "Au", "Zn"], "cartesian_positions_angstrom": [[-0.0, 1.649, -13.226], [-0.0, 6.002, -13.226], [-1.54, 3.818, -12.755], [1.538, 3.818, -12.755], [1.539, 6.015, -10.876], [-1.54, 6.015, -10.876], [-0.001, 4.026, -10.249], [-0.001, 8.38, -10.249], [1.539, 2.24, -8.426], [-1.54, 2.241, -8.426], [0.0, 3.247, -8.404], [-0.0, 7.601, -8.403], [1.538, 5.432, -6.942], [-1.54, 5.432, -6.942], [-0.0, 4.358, -6.935], [-0.0, 0.004, -6.934], [-1.54, 6.534, -5.391], [-0.0, 7.621, -5.385], [-1.539, 2.18, -5.391], [-0.0, 3.268, -5.385], [-3.079, 4.354, -3.848], [-1.539, 5.442, -3.848], [0.0, 4.354, -3.848], [1.539, 5.442, -3.848], [-1.539, 6.531, -2.309], [0.0, 7.619, -2.309], [-1.539, 2.177, -2.309], [0.0, 3.265, -2.309], [-3.079, 4.354, -0.77], [-1.539, 5.442, -0.77], [0.0, 4.354, -0.77], [1.539, 5.442, -0.77], [-1.539, 6.531, 0.77], [0.0, 7.619, 0.77], [-1.539, 2.177, 0.77], [0.0, 3.265, 0.77], [-3.079, 4.354, 2.309], [-1.539, 5.442, 2.309], [0.0, 4.354, 2.309], [1.539, 5.442, 2.309], [-1.539, 6.531, 3.848], [0.0, 7.619, 3.848], [-1.539, 2.177, 3.848], [0.0, 3.265, 3.848], [-3.078, 4.357, 5.392], [-1.539, 5.445, 5.385], [0.001, 4.357, 5.392], [1.54, 5.445, 5.385], [1.539, 2.18, 6.937], [-1.539, 2.181, 6.937], [-0.0, 7.608, 6.941], [-0.0, 3.254, 6.941], [-1.539, 5.422, 8.405], [1.539, 5.422, 8.405], [0.0, 0.061, 8.426], [0.0, 4.415, 8.426], [1.541, 6.18, 10.26], [-1.538, 6.18, 10.26], [0.0, 8.178, 10.87], [-0.0, 3.824, 10.87], [0.006, 5.982, 12.756], [0.006, 1.628, 12.756], [-1.533, 3.813, 13.222], [1.545, 3.812, 13.222], [0.009, 3.814, 15.502], [1.548, 5.993, 15.073], [0.009, 8.168, 15.501], [-1.53, 5.993, 15.073], [0.013, 1.638, 17.437], [1.552, 3.818, 17.866], [0.013, 5.992, 17.437], [-1.526, 3.818, 17.866]]}, "structure_relaxed_in_r2scan": {"lattice_angstrom": [[3.079, 4.354, 0.0], [-3.079, 4.354, 0.0], [-1.528, -0.017, 32.841]], "species": ["Zn", "Zn", "Au", "Au", "Au", "Au", "Zn", "Zn", "Si", "Si", "C", "C", "C", "C", "Si", "Si", "Si", "C", "Si", "C", "Si", "C", "Si", "C", "Si", "C", "Si", "C", "Si", "C", "Si", "C", "Si", "C", "Si", "C", "Si", "C", "Si", "C", "Si", "C", "Si", "C", "Si", "C", "Si", "C", "Si", "Si", "C", "C", "C", "C", "Si", "Si", "Zn", "Zn", "Au", "Au", "Au", "Au", "Zn", "Zn", "Au", "Zn", "Au", "Zn", "Au", "Zn", "Au", "Zn"], "cartesian_positions_angstrom": [[-0.0, 1.643, -13.172], [-0.0, 5.997, -13.172], [-1.54, 3.81, -12.735], [1.539, 3.81, -12.735], [1.538, 6.014, -10.846], [-1.54, 6.014, -10.846], [-0.001, 4.005, -10.258], [-0.001, 8.359, -10.257], [1.539, 2.237, -8.428], [-1.54, 2.236, -8.428], [-0.0, 3.238, -8.399], [0.0, 7.592, -8.399], [1.539, 5.431, -6.939], [-1.539, 5.43, -6.94], [0.0, 4.361, -6.93], [-0.0, 0.008, -6.929], [-1.54, 6.536, -5.393], [-0.0, 7.62, -5.384], [-1.539, 2.183, -5.392], [0.0, 3.267, -5.384], [-3.079, 4.354, -3.848], [-1.539, 5.442, -3.848], [0.0, 4.354, -3.848], [1.539, 5.442, -3.848], [-1.539, 6.531, -2.309], [0.0, 7.619, -2.309], [-1.539, 2.177, -2.309], [0.0, 3.265, -2.309], [-3.079, 4.354, -0.77], [-1.539, 5.442, -0.77], [0.0, 4.354, -0.77], [1.539, 5.442, -0.77], [-1.539, 6.531, 0.77], [0.0, 7.619, 0.77], [-1.539, 2.177, 0.77], [0.0, 3.265, 0.77], [-3.079, 4.354, 2.309], [-1.539, 5.442, 2.309], [0.0, 4.354, 2.309], [1.539, 5.442, 2.309], [-1.539, 6.531, 3.848], [0.0, 7.619, 3.848], [-1.539, 2.177, 3.848], [0.0, 3.265, 3.848], [-3.079, 4.359, 5.394], [-1.54, 5.443, 5.385], [-0.001, 4.358, 5.394], [1.538, 5.443, 5.385], [1.54, 2.183, 6.932], [-1.539, 2.183, 6.932], [0.0, 7.607, 6.941], [0.0, 3.252, 6.942], [-1.539, 5.414, 8.403], [1.54, 5.414, 8.403], [0.0, 0.059, 8.43], [0.0, 4.413, 8.43], [1.541, 6.175, 10.264], [-1.538, 6.175, 10.264], [0.002, 8.186, 10.851], [0.002, 3.832, 10.851], [0.005, 5.983, 12.744], [0.005, 1.629, 12.744], [-1.534, 3.814, 13.188], [1.544, 3.814, 13.188], [0.007, 3.816, 15.42], [1.547, 5.991, 15.085], [0.007, 8.169, 15.42], [-1.532, 5.991, 15.085], [0.011, 1.64, 17.445], [1.549, 3.815, 17.778], [0.011, 5.994, 17.445], [-1.529, 3.815, 17.778]]}}, {"contact_face": "(110)", "contact_strains_percent": [-2.2, -2.2], "area_angstrom2": 40.2, "formula": "C38Au18Si39Zn18", "electron_barrier_eV": 0.63, "hole_barrier_eV": 1.59, "interface_energy_J_per_m2": 1.88, "rough_electron_barriers_at_the_semiconductors_upper_and_lower_faces_from_the_field_in_its_middle_eV": [0.21, 1.05], "k_mesh": [6, 4, 1], "largest_force_eV_per_angstrom": 0.065, "relaxation_settled": true, "thickest_mixed_layer_angstrom": 0.0, "contact_atoms": 36, "contact_atoms_over_3.6_angstrom_from_the_semiconductors": 24, "structure_from_the_learned_potential": {"lattice_angstrom": [[3.079, 4.354, 0.0], [-6.157, 4.354, 0.0], [1.543, -0.439, 34.474]], "species": ["Au", "Zn", "Au", "Zn", "Zn", "Au", "Au", "Au", "Au", "Zn", "Zn", "Zn", "Si", "Si", "Si", "C", "C", "C", "C", "C", "C", "Si", "Si", "Si", "Si", "C", "Si", "C", "Si", "C", "Si", "C", "Si", "C", "Si", "C", "Si", "C", "Si", "C", "Si", "C", "Si", "C", "Si", "C", "Si", "C", "Si", "C", "Si", "C", "Si", "C", "Si", "C", "Si", "C", "Si", "C", "Si", "C", "Si", "C", "Si", "C", "Si", "C", "Si", "C", "Si", "C", "Si", "Si", "Si", "C", "C", "C", "Si", "C", "C", "C", "Si", "Si", "C", "C", "Si", "Si", "Si", "Au", "Zn", "Zn", "Zn", "Au", "Au", "Au", "Au", "Zn", "Au", "Zn", "Zn", "Au", "Zn", "Au", "Zn", "Au", "Zn", "Au", "Zn", "Au", "Zn", "Au", "Zn"], "cartesian_positions_angstrom": [[-3.086, 5.96, -13.395], [0.15, 1.981, -13.117], [-2.089, 3.384, -12.99], [-0.338, 5.422, -13.128], [-1.625, 8.165, -12.785], [1.837, 4.008, -12.737], [-1.59, 6.051, -10.892], [-4.579, 5.967, -10.898], [-1.548, 1.698, -10.846], [-3.098, 8.424, -10.218], [-3.043, 3.973, -10.278], [-0.02, 4.052, -10.251], [-1.536, 6.598, -8.424], [1.537, 2.231, -8.439], [-1.538, 2.243, -8.428], [-3.081, 7.594, -8.405], [-3.078, 3.249, -8.398], [0.004, 3.25, -8.408], [-1.538, 5.43, -6.944], [-1.536, 1.079, -6.943], [-4.621, 5.433, -6.944], [0.0, 0.002, -6.934], [-3.081, 4.36, -6.936], [0.005, 4.358, -6.936], [-1.538, 6.535, -5.393], [-3.079, 3.272, -5.386], [-4.617, 6.534, -5.393], [-3.078, 7.622, -5.385], [-1.54, 2.181, -5.394], [0.001, 3.268, -5.384], [-3.079, 4.354, -3.848], [-1.539, 5.442, -3.848], [-6.157, 4.354, -3.848], [-4.618, 5.442, -3.848], [0.0, 4.354, -3.848], [-1.539, 1.088, -3.848], [-1.539, 6.531, -2.309], [-3.079, 3.265, -2.309], [-4.618, 6.531, -2.309], [-3.079, 7.619, -2.309], [-1.539, 2.177, -2.309], [0.0, 3.265, -2.309], [-3.079, 4.354, -0.77], [-1.539, 5.442, -0.77], [-6.157, 4.354, -0.77], [-4.618, 5.442, -0.77], [0.0, 4.354, -0.77], [-1.539, 1.088, -0.77], [-1.539, 6.531, 0.77], [-3.079, 3.265, 0.77], [-4.618, 6.531, 0.77], [-3.079, 7.619, 0.77], [-1.539, 2.177, 0.77], [0.0, 3.265, 0.77], [-3.079, 4.354, 2.309], [-1.539, 5.442, 2.309], [-6.157, 4.354, 2.309], [-4.618, 5.442, 2.309], [0.0, 4.354, 2.309], [-1.539, 1.088, 2.309], [-1.539, 6.531, 3.848], [-3.079, 3.265, 3.848], [-4.618, 6.531, 3.848], [-3.079, 7.619, 3.848], [-1.539, 2.177, 3.848], [0.0, 3.265, 3.848], [-3.082, 4.352, 5.38], [-1.542, 5.435, 5.387], [-6.153, 4.351, 5.393], [-4.618, 5.445, 5.398], [0.002, 4.356, 5.389], [-1.535, 1.087, 5.393], [-1.551, 6.527, 6.913], [-1.538, 2.182, 6.924], [1.546, 2.174, 6.939], [-3.085, 3.254, 6.914], [-3.082, 7.62, 6.939], [0.005, 3.26, 6.953], [0.001, 4.402, 8.436], [-1.511, 1.087, 8.462], [-1.561, 5.416, 8.452], [-4.628, 5.421, 8.48], [-3.083, 4.32, 8.461], [-3.072, 8.685, 8.503], [-3.052, 7.56, 9.963], [-3.112, 3.219, 9.93], [-1.537, 6.529, 9.974], [-4.497, 6.462, 10.016], [-1.729, 2.037, 10.065], [-0.033, 3.669, 10.791], [-3.156, 4.1, 11.738], [-2.932, 7.919, 11.997], [-1.588, 1.22, 12.357], [-4.923, 5.908, 12.32], [-1.269, 5.717, 12.34], [1.599, 3.645, 14.184], [-2.655, 1.843, 14.697], [-2.335, 6.668, 14.547], [-3.739, 4.399, 14.351], [-1.092, 3.993, 14.501], [0.065, 1.451, 14.629], [-1.533, 5.642, 16.902], [0.88, 4.526, 16.776], [-5.755, 4.019, 16.684], [-3.103, 3.502, 16.81], [-0.68, 2.397, 16.943], [-4.203, 6.207, 16.671], [-3.551, 4.931, 19.034], [-1.029, 3.998, 19.012], [1.539, 3.348, 19.169], [-2.05, 7.219, 19.109], [-2.63, 1.909, 19.092], [-0.016, 1.152, 19.258]]}, "structure_relaxed_in_r2scan": {"lattice_angstrom": [[3.079, 4.354, 0.0], [-6.157, 4.354, 0.0], [1.628, -0.334, 34.501]], "species": ["Au", "Zn", "Au", "Zn", "Zn", "Au", "Au", "Au", "Au", "Zn", "Zn", "Zn", "Si", "Si", "Si", "C", "C", "C", "C", "C", "C", "Si", "Si", "Si", "Si", "C", "Si", "C", "Si", "C", "Si", "C", "Si", "C", "Si", "C", "Si", "C", "Si", "C", "Si", "C", "Si", "C", "Si", "C", "Si", "C", "Si", "C", "Si", "C", "Si", "C", "Si", "C", "Si", "C", "Si", "C", "Si", "C", "Si", "C", "Si", "C", "Si", "C", "Si", "C", "Si", "C", "Si", "Si", "Si", "C", "C", "C", "Si", "C", "C", "C", "Si", "Si", "C", "C", "Si", "Si", "Si", "Au", "Zn", "Zn", "Zn", "Au", "Au", "Au", "Au", "Zn", "Au", "Zn", "Zn", "Au", "Zn", "Au", "Zn", "Au", "Zn", "Au", "Zn", "Au", "Zn", "Au", "Zn"], "cartesian_positions_angstrom": [[-3.098, 5.956, -13.41], [0.146, 1.972, -13.121], [-2.111, 3.371, -12.946], [-0.368, 5.414, -13.138], [-1.636, 8.165, -12.708], [1.818, 4.015, -12.703], [-1.601, 6.065, -10.878], [-4.568, 6.004, -10.876], [-1.53, 1.723, -10.825], [-3.095, 8.463, -10.186], [-3.036, 3.996, -10.252], [-0.012, 4.1, -10.214], [-1.533, 6.589, -8.428], [1.543, 2.235, -8.44], [-1.531, 2.238, -8.426], [-3.074, 7.591, -8.394], [-3.075, 3.233, -8.392], [0.01, 3.246, -8.396], [-1.536, 5.427, -6.94], [-1.533, 1.078, -6.934], [-4.616, 5.431, -6.944], [0.003, 0.005, -6.925], [-3.077, 4.357, -6.93], [0.008, 4.359, -6.925], [-1.538, 6.534, -5.396], [-3.078, 3.266, -5.38], [-4.617, 6.536, -5.397], [-3.076, 7.619, -5.378], [-1.537, 2.182, -5.394], [0.002, 3.267, -5.378], [-3.079, 4.354, -3.848], [-1.539, 5.442, -3.848], [-6.157, 4.354, -3.848], [-4.618, 5.442, -3.848], [0.0, 4.354, -3.848], [-1.539, 1.088, -3.848], [-1.539, 6.531, -2.309], [-3.079, 3.265, -2.309], [-4.618, 6.531, -2.309], [-3.079, 7.619, -2.309], [-1.539, 2.177, -2.309], [0.0, 3.265, -2.309], [-3.079, 4.354, -0.77], [-1.539, 5.442, -0.77], [-6.157, 4.354, -0.77], [-4.618, 5.442, -0.77], [0.0, 4.354, -0.77], [-1.539, 1.088, -0.77], [-1.539, 6.531, 0.77], [-3.079, 3.265, 0.77], [-4.618, 6.531, 0.77], [-3.079, 7.619, 0.77], [-1.539, 2.177, 0.77], [0.0, 3.265, 0.77], [-3.079, 4.354, 2.309], [-1.539, 5.442, 2.309], [-6.157, 4.354, 2.309], [-4.618, 5.442, 2.309], [0.0, 4.354, 2.309], [-1.539, 1.088, 2.309], [-1.539, 6.531, 3.848], [-3.079, 3.265, 3.848], [-4.618, 6.531, 3.848], [-3.079, 7.619, 3.848], [-1.539, 2.177, 3.848], [0.0, 3.265, 3.848], [-3.08, 4.348, 5.382], [-1.541, 5.437, 5.388], [-6.157, 4.35, 5.391], [-4.618, 5.44, 5.394], [0.001, 4.357, 5.385], [-1.537, 1.089, 5.396], [-1.55, 6.53, 6.919], [-1.536, 2.183, 6.93], [1.546, 2.171, 6.936], [-3.084, 3.255, 6.915], [-3.082, 7.619, 6.931], [0.008, 3.26, 6.94], [-0.001, 4.399, 8.426], [-1.51, 1.087, 8.47], [-1.558, 5.415, 8.446], [-4.631, 5.426, 8.478], [-3.082, 4.322, 8.464], [-3.07, 8.68, 8.501], [-3.049, 7.561, 9.97], [-3.108, 3.216, 9.937], [-1.539, 6.514, 9.99], [-4.482, 6.447, 10.031], [-1.726, 2.032, 10.085], [-0.018, 3.669, 10.742], [-3.216, 4.089, 11.746], [-2.946, 7.899, 12.025], [-1.612, 1.16, 12.348], [-4.958, 5.922, 12.311], [-1.282, 5.675, 12.315], [1.548, 3.609, 14.169], [-2.687, 1.853, 14.666], [-2.307, 6.699, 14.503], [-3.72, 4.459, 14.335], [-1.102, 3.985, 14.532], [0.016, 1.425, 14.618], [-1.56, 5.641, 16.927], [0.903, 4.546, 16.792], [-5.748, 4.004, 16.579], [-3.125, 3.501, 16.809], [-0.666, 2.434, 16.937], [-4.216, 6.21, 16.683], [-3.518, 4.956, 19.074], [-1.019, 3.993, 19.054], [1.551, 3.383, 19.233], [-2.055, 7.282, 19.1], [-2.633, 1.916, 19.047], [0.005, 1.181, 19.268]]}}], "notes_on_the_results": {"notes": ["the search could add or remove atoms at the chemical potentials given, as if from a reservoir, and the interface energy includes what that gained; had the two crystals been their only source, with pure elements left over, the same cells would give 1.78 J/m², or less if those elements reacted in turn"]}, "run_times": ["structure search with the learned potential PET-MAD, 2 runs (72 to 113 atoms): 420 to 756 s each on 16 vCPUs (AMD EPYC).", "r²SCAN relaxation in our DFT code, 2 runs (72 to 113 atoms): 114 to 185 s each on 16 vCPUs (Intel Xeon).", "r²SCAN single point in our DFT code (72 atoms): 205 s on 16 vCPUs (Intel Xeon).", "r²SCAN single point in our DFT code (113 atoms): 116 s on 16 vCPUs (Intel Xeon)."]}